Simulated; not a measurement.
{"formula": "Ti2Ir2Cu2GaAl", "space_group": "P-4m2", "property": "electric field gradients and quadrupole couplings", "method": {"name": "r²SCAN", "program": "dft", "known_error": "These runs use's own PAW data, which differ from the ground state's."}, "notes": ["The gradients are for atoms at rest. Vzz is the tensor's principal value of largest size. A coupling is the size of eQVzz/h, for the isotope's tabulated quadrupole moment Q (Stone, IAEA, INDC(NDS)-0833, 2021). A site's number counts its element's sites in the structure's order.", "Spin–orbit coupling is left out, which can move the gradients at and beside Ir. In our tests it moved some heavy elements' by next to nothing, and Bi's in Bi₂Se₃ by over half."], "caution": "Some of these results are doubtful; see the notes after them.", "structure": {"cell": {"a": 4.278, "c": 6.091}, "sites": [["Ti", "1a", 0, 0, 0], ["Ti", "1c", 0.5, 0.5, 0.5], ["Ir", "2g", 0, 0.5, 0.2546], ["Cu", "2g", 0, 0.5, 0.749], ["Ga", "1b", 0.5, 0.5, 0], ["Al", "1d", 0, 0, 0.5]], "relaxed_in": "r²SCAN", "starting_structure": "a calculated one from the Open Quantum Materials Database"}, "values": {"sites": {"Ti1": {"Vzz_1e21_V_per_m2": -0.99, "asymmetry": 0.0, "isotope": "49Ti", "quadrupole_coupling_size_MHz": 5.88, "highest_NQR_line_MHz": 1.26}, "Ti2": {"Vzz_1e21_V_per_m2": 1.12, "asymmetry": 0.0, "isotope": "49Ti", "quadrupole_coupling_size_MHz": 6.69, "highest_NQR_line_MHz": 1.43}, "Ir": {"Vzz_1e21_V_per_m2": -0.26, "asymmetry": 0.12, "Vzz_axis": "along c", "isotope": "191Ir", "quadrupole_coupling_size_MHz": 5.16, "highest_NQR_line_MHz": 2.58}, "Cu": {"Vzz_1e21_V_per_m2": -0.27, "asymmetry": 0.17, "isotope": "63Cu", "quadrupole_coupling_size_MHz": 1.42, "highest_NQR_line_MHz": 0.713}, "Ga": {"Vzz_1e21_V_per_m2": 0.27, "asymmetry": 0.0, "isotope": "69Ga", "quadrupole_coupling_size_MHz": 1.11, "highest_NQR_line_MHz": 0.557}, "Al": {"Vzz_1e21_V_per_m2": 0.01}}}, "ground_state": {"method": "r²SCAN", "program": "dft", "energy_above_hull_meV_per_atom": 47, "magnetic_order": "none"}, "notes_on_the_results": {"notes": ["At Ir, a coarser mesh of k-points changes the gradient by 24%.", "By Löwdin's projections in the DFT code, Ir's d orbitals hold 8.11 electrons, and dxy + dx²−y² − (dxz + dyz)/2 − dz² is 0.00, with z along the axis of Vzz. These counts move charge from anions to cations, so they compare only between sites with like neighbours, and to about 0.03 electron. A positive imbalance makes Vzz more positive, but uneven p orbitals, which aren't counted, often outweigh it.", "The gradient at Ir is less sure than the known error says.", "At Ti1, Ti2, Cu, Ga and Al, a coarser mesh of k-points may change the gradient by up to a quarter, or by 0.04 × 10²¹ V/m² where it is small.", "At Al the asymmetry comes out as 0.00, and 27Al's coupling and highest NQR line as 0.018 and 0.006 MHz. Only Vzz is given as a value, and it shows only that the gradient is near zero, since in a metal so small a one may be mostly the k-mesh's noise."]}, "run_times": {"this_property": ["r²SCAN single point with electric field gradients (8 atoms, 3,528 k-points): 2.6 min on 4 vCPUs (Intel Xeon).", "r²SCAN single point with electric field gradients on a coarser k-mesh as a check (8 atoms, 1,694 k-points): 61 s on 4 vCPUs (Intel Xeon).", "r²SCAN single point (8 atoms, 768 k-points): 37 s on 4 vCPUs (AMD EPYC).", "Together these used 17 vCPU-minutes."]}}